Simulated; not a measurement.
{"formula": "Zr4ON", "space_group": "I4_1md", "property": "surface energy and work function", "of": {"face": "(1 1 0)", "termination": "2 Zr, with ON at 1.12 Å beneath it as cut"}, "method": {"name": "r²SCAN on a slab", "program": "dft", "known_error": "In our r²SCAN tests, work functions were 0.2 eV too low on average and up to 0.7 (37 faces of 16 crystals), and five elements' mean surface energies within 21% of measurement; compounds' are untested."}, "notes": ["The surface stress is rough: in our test on one face of a metal, it went from 0.8 to 1.9 N/m with the mesh and the thickness.", "The cut breaks 44.9 Zr–Zr (3.17 to 3.23 Å), 5.6 Zr–N (2.24 Å) and 5.6 Zr–O (2.24 Å) bonds per nm², for the two new faces together.", "The slab is bare and stoichiometric. A learned potential (PET-OMat) chose its cut and starting positions, from which r²SCAN relaxed it. A reconstruction may have been missed, and no other thickness was tried."], "values": {"surface_energy_J_per_m2": 2.47, "work_function_eV": 3.43, "tensile_surface_stress_averaged_over_directions_N_per_m": 5.0, "outer_atoms_move_out_from_slab_middle_A": {"Zr": -0.3}}, "structure": {"cell": {"a": 7.646, "c": 6.593}, "sites": [["Zr", "8b", 0, 0.2067, 0], ["Zr", "8b", 0, 0.2073, 0.4922], ["O", "4a", 0, 0, 0.7466], ["N", "4a", 0, 0, 0.245]], "relaxed_in": "r²SCAN", "starting_structure": "a calculated one from the Alexandria database", "slab": {"atoms": 24, "thickness_A": 10.8, "surface_cell": {"a": 6.33, "b": 6.33, "gamma": 117.3}}}, "ground_state": {"method": "r²SCAN", "program": "dft", "energy_above_hull_meV_per_atom": 20, "magnetic_order": "none"}, "notes_on_the_results": {"notes": ["Another cut of this face gives 2.08 J/m²."]}, "run_times": {"this_property": ["The learned potential PET-OMat, first guess at the structure, which DFT may not use (12 atoms): 11 s on 4 vCPUs (Intel Xeon).", "The learned potential PET-OMat, screening and relaxations of candidate slabs, 3 runs (at most 112 atoms): from 47 s (1 face) to 2.9 min (13 faces) on 16 vCPUs, summing to 4.7 min.", "r²SCAN relaxation in a fixed cell, 5 runs (cell with vacuum): from 34 s (36 atoms, 30 k-points, 5 steps) to 96 s (48 atoms, 24 k-points, 8 steps) on 16 vCPUs (AMD EPYC), summing to 4.6 min.", "r²SCAN single point, 8 runs: from 30 s (12 atoms, 972 k-points) to 72 s (24 atoms, 540 k-points) on 16 vCPUs (AMD EPYC), summing to 6.6 min.", "r²SCAN single point (12 atoms, 1,224 k-points): 5.4 min on 4 vCPUs (Intel Xeon Platinum 8375C).", "Together these used 4.6 vCPU-hours.", "These runs were for 5 cuts of its faces together."]}}